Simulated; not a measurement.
{"formula": "Ti3V2P3", "space_group": "P6_3/mcm", "property": "plasma frequency and Fermi velocity", "method": {"name": "r²SCAN", "program": "The DFT code and BoltzTraP2 26.3.1", "known_error": "In our tests on 28 metals, its plasma frequencies missed the measured ones by 13% in the median and were mostly too high, most of all in the magnets Fe and FeSn, at 1.7 and 2.6 times the measured."}, "notes": ["BoltzTraP2 interpolated the bands from 518 irreducible k-points. The sums over the Fermi surface are at 300 K, without spin–orbit coupling. The plasma frequency is Drude's, unscreened. All electrons are taken to have one mean free path λ, which isn't calculated. Correlations that make electrons heavier are left out."], "structure": {"cell": {"a": 7.131, "c": 4.912}, "sites": [["Ti", "6g", 0.258, 0, 0.25], ["V", "4d", "1/3", "2/3", 0], ["P", "6g", 0.6124, 0, 0.25]], "relaxed_in": "r²SCAN", "starting_structure": "a calculated one from the Alexandria database"}, "values": {"plasma_frequency_eV": 2.52, "rms_fermi_velocity_1e5_m_per_s": 2.16, "resistivity_times_mean_free_path_1e-16_ohm_m2": 19.5, "lowest_plasma_frequency_eV": 2.14, "highest_plasma_frequency_eV": 3.16, "resistivity_times_mean_free_path_along_best_axis_1e-16_ohm_m2": 13.1, "resistivity_times_mean_free_path_along_worst_axis_1e-16_ohm_m2": 25.9}, "ground_state": {"method": "r²SCAN", "program": "dft", "energy_above_hull_meV_per_atom": 100, "magnetic_order": "none"}, "notes_on_the_results": {"notes": ["The plasma frequency is 2.14 eV in the ab plane and 3.16 along c, with a root mean square of 2.52. On their own k-mesh, these sums have 0.71 states per eV and atom at the Fermi level.", "The resistivity times λ is 25.9 × 10⁻¹⁶ Ω m² in the ab plane and 13.1 along c, with a harmonic mean of 19.5."]}, "run_times": {"this_property": ["r²SCAN single point with band energies, 7 runs (16 atoms, 288 k-points): from 9 s (bands at 48 k-points) to 29 s (bands at 320 k-points) on 16 vCPUs, summing to 2.1 min.", "BoltzTraP2, band interpolation and Boltzmann transport, 4 runs (16 atoms, 9 bands): from 6 s (48 irreducible k-points) to 7 s (518 irreducible k-points) on 4 vCPUs (AMD EPYC), summing to 25 s.", "Together these used 36 vCPU-minutes."]}}